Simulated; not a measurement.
{"formula": "CaLaRh", "space_group": "R-3m", "property": "electric field gradients and quadrupole couplings", "method": {"name": "r²SCAN+rVV10", "program": "dft", "known_error": "In our tests on 74 crystals, 83 quadrupole couplings of various elements lay typically 10% from the measured ones, and within 25% four times in five, though small ones can be far off."}, "notes": ["The gradients are for atoms at rest. Vzz is the tensor's principal value of largest size. A coupling is the size of eQVzz/h, for the isotope's tabulated quadrupole moment Q (Stone, IAEA, INDC(NDS)-0833, 2021)."], "caution": "Some of these results are doubtful; see the notes after them.", "values": {"sites": {"Ca": {"Vzz_1e21_V_per_m2": 0.72, "asymmetry": 0.0, "isotope": "43Ca", "quadrupole_coupling_size_MHz": 0.714, "highest_NQR_line_MHz": 0.153}, "La": {"Vzz_1e21_V_per_m2": 2.44, "asymmetry": 0.0, "Vzz_axis": "along c", "isotope": "139La", "quadrupole_coupling_size_MHz": 12.2, "highest_NQR_line_MHz": 2.61}, "Rh": {"Vzz_1e21_V_per_m2": -2.89, "asymmetry": 0.0}}}, "structure": {"cell": {"a": 4.125, "c": 38.2}, "sites": [["Ca", "6c", 0, 0, 0.1222], ["La", "6c", 0, 0, 0.2909], ["Rh", "6c", 0, 0, 0.4109]], "relaxed_in": "r²SCAN+rVV10", "starting_structure": "a calculated one from the Alexandria database"}, "ground_state": {"method": "r²SCAN+rVV10", "program": "dft", "energy_above_hull_meV_per_atom": 100, "magnetic_order": "none"}, "notes_on_the_results": {"notes": ["At Ca and Rh, a coarser mesh of k-points may change the gradient by up to a quarter, or by 0.04 × 10²¹ V/m² where it is small.", "The remaining notes are on the crystal's structure and ground state.", "Another structure of this formula, one built by analogy with a form of LaMgRh, in space group Pnma, lies 22 meV per atom below the crystal."]}, "run_times": {"this_property": ["r²SCAN+rVV10 single point with electric field gradients, 2 runs (6 atoms): 11 s (1,024 k-points) and 27 s (2,700 k-points) on 16 vCPUs (Intel Xeon)."]}}